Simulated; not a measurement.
{"formula": "NiCo2Mn3(PO4)6", "space_group": "P1", "property": "electric field gradients and quadrupole couplings", "method": {"name": "r²SCAN+U (U = 2.4 eV on Ni, 2.3 eV on Co and 1.7 eV on Mn)", "program": "our DFT code", "known_error": "In our tests on 74 crystals, none a known magnet or with a U, 83 quadrupole couplings lay typically 10% from the measured ones, but small ones can be far off, and in four salts with nearly degenerate d orbitals Fe's Mössbauer splittings were mostly 1.6 to 3 times too large."}, "notes": ["The gradients are for atoms at rest. Vzz is the tensor's principal value of largest size. A coupling is the size of eQVzz/h, for the isotope's tabulated quadrupole moment Q (Stone, IAEA, INDC(NDS)-0833, 2021). A site's number counts its element's sites in the structure's order.", "The gradient at Ni is less sure than the known error says. In our repeats of gradients over 0.3 × 10²¹ V/m² that passed our other checks, our DFT code's and VASP's sizes differed by over a quarter at 17 of 48 sites of Ni and 12 of 44 of Ir, against 4% of all others.", "The gradients are those of the magnetic state, whose order, uneven filling of the orbitals or slight distortion can give a site a gradient or an asymmetry that the structure's symmetry forbids. Where it makes a site's atoms differ, the largest is given. An NQR line leaves out the hyperfine field of that order, which would split it.", "The remaining notes are on the crystal's structure and ground state.", "In our tests on oxides, the gap in r²SCAN with a U missed measured ones by 0.5 eV on average, and was about as often too wide as too narrow.", "r²SCAN+U can choose the wrong magnetic order, or give one to a crystal that really has none.", "With a U, an order of the d orbitals can distort a crystal far more than it really does."], "caution": "Some of these results are doubtful; see the notes after them.", "values": {"sites": {"Ni": {"Vzz_1e21_V_per_m2": 0.56, "asymmetry": 0.08, "isotope": "61Ni", "quadrupole_coupling_size_MHz": 2.18, "highest_NQR_line_MHz": 1.09}, "Co1": {"Vzz_1e21_V_per_m2": 7.78, "asymmetry": 1.0, "isotope": "59Co", "quadrupole_coupling_size_MHz": 79.0, "highest_NQR_line_MHz": 15.1}, "Co2": {"Vzz_1e21_V_per_m2": -7.85, "asymmetry": 0.75, "Vzz_axis": "at 55° to its shortest bond (to O)", "isotope": "59Co", "quadrupole_coupling_size_MHz": 79.7, "highest_NQR_line_MHz": 16.1}, "Mn1": {"Vzz_1e21_V_per_m2": 0.82, "asymmetry": 0.08, "isotope": "55Mn", "quadrupole_coupling_size_MHz": 6.56, "highest_NQR_line_MHz": 1.97}, "Mn2": {"Vzz_1e21_V_per_m2": 1.04, "asymmetry": 0.0, "isotope": "55Mn", "quadrupole_coupling_size_MHz": 8.33, "highest_NQR_line_MHz": 2.5}, "Mn3": {"Vzz_1e21_V_per_m2": 0.78, "asymmetry": 0.06, "isotope": "55Mn", "quadrupole_coupling_size_MHz": 6.23, "highest_NQR_line_MHz": 1.87}, "P1": {"Vzz_1e21_V_per_m2": -2.69, "asymmetry": 0.26}, "P2": {"Vzz_1e21_V_per_m2": -3.54, "asymmetry": 0.27}, "P3": {"Vzz_1e21_V_per_m2": -2.57, "asymmetry": 0.32}, "P4": {"Vzz_1e21_V_per_m2": -3.49, "asymmetry": 0.26}, "P5": {"Vzz_1e21_V_per_m2": -2.54, "asymmetry": 0.29}, "P6": {"Vzz_1e21_V_per_m2": -3.53, "asymmetry": 0.29}, "O1": {"Vzz_1e21_V_per_m2": 12.7, "asymmetry": 0.17, "isotope": "17O", "quadrupole_coupling_size_MHz": 7.89, "highest_NQR_line_MHz": 2.35}, "O2": {"Vzz_1e21_V_per_m2": -10.8, "asymmetry": 0.86, "isotope": "17O", "quadrupole_coupling_size_MHz": 6.68, "highest_NQR_line_MHz": 1.81}, "O3": {"Vzz_1e21_V_per_m2": 9.98, "asymmetry": 0.53, "isotope": "17O", "quadrupole_coupling_size_MHz": 6.18, "highest_NQR_line_MHz": 1.77}, "O4": {"Vzz_1e21_V_per_m2": 12.4, "asymmetry": 0.27, "isotope": "17O", "quadrupole_coupling_size_MHz": 7.7, "highest_NQR_line_MHz": 2.28}, "O5": {"Vzz_1e21_V_per_m2": 9.14, "asymmetry": 0.21, "isotope": "17O", "quadrupole_coupling_size_MHz": 5.66, "highest_NQR_line_MHz": 1.68}, "O6": {"Vzz_1e21_V_per_m2": -10.9, "asymmetry": 0.86, "isotope": "17O", "quadrupole_coupling_size_MHz": 6.77, "highest_NQR_line_MHz": 1.83}, "O7": {"Vzz_1e21_V_per_m2": 9.99, "asymmetry": 0.47, "isotope": "17O", "quadrupole_coupling_size_MHz": 6.18, "highest_NQR_line_MHz": 1.78}, "O8": {"Vzz_1e21_V_per_m2": 12.2, "asymmetry": 0.22, "isotope": "17O", "quadrupole_coupling_size_MHz": 7.54, "highest_NQR_line_MHz": 2.24}, "O9": {"Vzz_1e21_V_per_m2": 12.4, "asymmetry": 0.26, "isotope": "17O", "quadrupole_coupling_size_MHz": 7.7, "highest_NQR_line_MHz": 2.28}, "O10": {"Vzz_1e21_V_per_m2": -10.4, "asymmetry": 0.98, "isotope": "17O", "quadrupole_coupling_size_MHz": 6.45, "highest_NQR_line_MHz": 1.71}, "O11": {"Vzz_1e21_V_per_m2": -10.8, "asymmetry": 0.86, "isotope": "17O", "quadrupole_coupling_size_MHz": 6.67, "highest_NQR_line_MHz": 1.81}, "O12": {"Vzz_1e21_V_per_m2": 12.1, "asymmetry": 0.23, "isotope": "17O", "quadrupole_coupling_size_MHz": 7.52, "highest_NQR_line_MHz": 2.23}, "O13": {"Vzz_1e21_V_per_m2": 12.4, "asymmetry": 0.26, "isotope": "17O", "quadrupole_coupling_size_MHz": 7.69, "highest_NQR_line_MHz": 2.28}, "O14": {"Vzz_1e21_V_per_m2": -10.6, "asymmetry": 0.99, "isotope": "17O", "quadrupole_coupling_size_MHz": 6.54, "highest_NQR_line_MHz": 1.73}, "O15": {"Vzz_1e21_V_per_m2": -11.2, "asymmetry": 0.8, "isotope": "17O", "quadrupole_coupling_size_MHz": 6.94, "highest_NQR_line_MHz": 1.9}, "O16": {"Vzz_1e21_V_per_m2": 12.2, "asymmetry": 0.22, "isotope": "17O", "quadrupole_coupling_size_MHz": 7.54, "highest_NQR_line_MHz": 2.24}, "O17": {"Vzz_1e21_V_per_m2": 12.7, "asymmetry": 0.18, "isotope": "17O", "quadrupole_coupling_size_MHz": 7.89, "highest_NQR_line_MHz": 2.35}, "O18": {"Vzz_1e21_V_per_m2": -11.3, "asymmetry": 0.82, "isotope": "17O", "quadrupole_coupling_size_MHz": 7.02, "highest_NQR_line_MHz": 1.91}, "O19": {"Vzz_1e21_V_per_m2": -10.5, "asymmetry": 0.98, "isotope": "17O", "quadrupole_coupling_size_MHz": 6.5, "highest_NQR_line_MHz": 1.73}, "O20": {"Vzz_1e21_V_per_m2": 9.16, "asymmetry": 0.21, "isotope": "17O", "quadrupole_coupling_size_MHz": 5.67, "highest_NQR_line_MHz": 1.69}, "O21": {"Vzz_1e21_V_per_m2": 12.7, "asymmetry": 0.18, "isotope": "17O", "quadrupole_coupling_size_MHz": 7.88, "highest_NQR_line_MHz": 2.35}, "O22": {"Vzz_1e21_V_per_m2": 9.96, "asymmetry": 0.48, "isotope": "17O", "quadrupole_coupling_size_MHz": 6.16, "highest_NQR_line_MHz": 1.77}, "O23": {"Vzz_1e21_V_per_m2": -11.3, "asymmetry": 0.79, "isotope": "17O", "quadrupole_coupling_size_MHz": 6.97, "highest_NQR_line_MHz": 1.91}, "O24": {"Vzz_1e21_V_per_m2": 9.22, "asymmetry": 0.19, "isotope": "17O", "quadrupole_coupling_size_MHz": 5.7, "highest_NQR_line_MHz": 1.7}}}, "structure": {"cell": {"a": 8.328, "b": 8.332, "c": 8.332, "alpha": 60.5, "beta": 60.6, "gamma": 60.58}, "sites": [["Ni", "1a", 0, 0, 0], ["Co", "1a", 0.1379, 0.1398, 0.1355], ["Co", "1a", 0.6371, 0.6392, 0.6367], ["Mn", "1a", 0.2806, 0.2815, 0.2794], ["Mn", "1a", 0.4971, 0.4972, 0.4962], ["Mn", "1a", 0.7818, 0.7815, 0.7805], ["P", "1a", 0.1012, 0.6757, 0.3934], ["P", "1a", 0.1819, 0.5994, 0.8909], ["P", "1a", 0.3941, 0.1016, 0.6756], ["P", "1a", 0.598, 0.8924, 0.18], ["P", "1a", 0.6764, 0.3942, 0.101], ["P", "1a", 0.8922, 0.1817, 0.5971], ["O", "1a", 0.0143, 0.634, 0.835], ["O", "1a", 0.0626, 0.1892, 0.3971], ["O", "1a", 0.1019, 0.8696, 0.2319], ["O", "1a", 0.1309, 0.5149, 0.3318], ["O", "1a", 0.1654, 0.7581, 0.9371], ["O", "1a", 0.1889, 0.3999, 0.0617], ["O", "1a", 0.2326, 0.1011, 0.8699], ["O", "1a", 0.2504, 0.6146, 0.4846], ["O", "1a", 0.3325, 0.133, 0.5139], ["O", "1a", 0.3878, 0.5585, 0.73], ["O", "1a", 0.3989, 0.064, 0.186], ["O", "1a", 0.4845, 0.2503, 0.6175], ["O", "1a", 0.5148, 0.3334, 0.131], ["O", "1a", 0.5555, 0.7321, 0.3859], ["O", "1a", 0.5571, 0.8958, 0.6955], ["O", "1a", 0.6174, 0.4839, 0.2504], ["O", "1a", 0.6331, 0.8369, 0.0121], ["O", "1a", 0.6974, 0.5573, 0.8957], ["O", "1a", 0.7317, 0.3882, 0.5562], ["O", "1a", 0.7569, 0.9381, 0.1641], ["O", "1a", 0.8362, 0.0142, 0.6314], ["O", "1a", 0.87, 0.2316, 0.1022], ["O", "1a", 0.8959, 0.6953, 0.557], ["O", "1a", 0.9392, 0.1638, 0.756]], "relaxed_in": "r²SCAN+U (U = 2.4 eV on Ni, 2.3 eV on Co and 1.7 eV on Mn)", "starting_structure": "a calculated one from the Alexandria database"}, "ground_state": {"method": "r²SCAN+U", "program": "our DFT code", "energy_above_hull_meV_per_atom": 38, "magnetic_order": "ferrimagnetic", "kind_of_order_is_decided_in_this_method": false}, "notes_on_the_results": {"notes": ["By Löwdin's projections, Co1's d orbitals hold 7.18 electrons, and dxy + dx²−y² − (dxz + dyz)/2 − dz² is +0.27, with z along the axis of Vzz; Co2's d orbitals hold 7.17 electrons, and dxy + dx²−y² − (dxz + dyz)/2 − dz² is −0.20, with z along the axis of Vzz. These counts move charge from anions to cations, so they compare only between sites with like neighbours, and to about 0.03 electron. A positive imbalance makes Vzz more positive, but uneven p orbitals, which aren't counted, often outweigh it.", "Where the asymmetry is near 1, Vzz's sign and axis say little.", "The remaining notes are on the crystal's structure and ground state.", "The crystal's structure is within 0.1 Å of space group R3.", "The crystal's relaxation began in space group R3 with 36 atoms in the primitive cell, and didn't keep that symmetry.", "The magnetic order is undecided, since the lowest states are too close to rank with confidence.", "The gap depends on the order: in r²SCAN+U and on the same k-points, another state, with opposed spins and no net moment, has a gap that is 0.31 eV wider.", "The electrons with a U may settle in several states, and this is the lowest that a search found in this cell."]}, "run_times": {"this_property": ["Our DFT code, r²SCAN+U single point with electric field gradients (36 atoms, 120 k-points, spin-polarised): 3.2 min on 16 vCPUs (AMD EPYC).", "Our DFT code, r²SCAN+U single point (36 atoms, 120 k-points, spin-polarised): 4.9 min on 16 vCPUs (AMD EPYC).", "Together these used 2.2 vCPU-hours."]}}